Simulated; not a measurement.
{"formula": "SrCa2WO6", "space_group": "R3", "property": "Pockels effect", "method": {"name": "r²SCAN perturbation theory for χ⁽²⁾, the Raman tensors, the Born charges and the vibrations at Γ, in a clamped cell at 0 K and at low optical frequency", "program": "The DFT code, with our own scripts for combining those by Veithen, Gonze and Ghosez's formula", "known_error": "In our tests on ten bulk crystals with gaps over 1.5 eV in r²SCAN, a main entry was typically 16% from the measured one and 0.6 to 1.3 times it, but three or four times off against films of AlN and GaN, and other entries were rougher."}, "notes": ["r is in Voigt's notation, with x along a and z along c. Symmetry gives the entries that aren't listed, and all change sign in the inverted crystal.", "Each largest value is over all polarisations of the light and directions of the field. The field's sense, which isn't given, is the one that makes r positive, and its parts' signs follow that.", "A field E changes the refractive index n by −n³rE/2.", "The values leave out spin–orbit coupling.", "The remaining notes are on the crystal's structure and ground state.", "In a wide-gap oxide of Ti, V, Nb, Ta, Mo or W, the gap in r²SCAN is typically 0 to 15% below the measured edge of absorption, by our tests.", "With spin–orbit coupling a gap in r²SCAN is usually too narrow, so it needn't be nearer the real one than the gap without."], "structure": {"cell": {"a": 5.742, "c": 14.937}, "sites": [["Sr", "3a", 0, 0, 0], ["Ca", "3a", 0, 0, 0.2203], ["Ca", "3a", 0, 0, 0.7256], ["W", "3a", 0, 0, 0.5159], ["O", "9b", 0.0668, 0.3649, 0.1183], ["O", "9b", 0.0734, 0.6706, 0.2679]], "relaxed_in": "r²SCAN", "starting_structure": "a calculated one from the Alexandria database"}, "values": {"largest_r_pm_per_V": 5.37, "largest_n3r_pm_per_V": 38.3, "largest_n3r_over_the_permittivity_along_the_field_pm_per_V": 2.41, "of_the_largest_r": {"light_polarised": "along c", "field": "along c", "electrons_part_pm_per_V": 0.47, "ions_part_pm_per_V": 4.9, "clamped_permittivity_along_the_field": 15.9, "vibrations_that_give_most": [{"frequency_cm-1": 125, "part_pm_per_V": 1.4, "kinetic_energy": "53% on Sr, 18% on W, 16% on Ca and 13% on O"}, {"frequency_cm-1": 350, "part_pm_per_V": 1.37, "kinetic_energy": "78% on O and 12% on W"}, {"frequency_cm-1": 225, "part_pm_per_V": 1.17, "kinetic_energy": "72% on Ca and 26% on O"}]}, "r_pm_per_V": {"r33": -5.37, "r13": -2.25, "r51": -1.37, "r22": 1.25, "r11": 0.21, "r41": 0.04}, "electrons_parts_pm_per_V": {"r33": -0.47, "r13": -0.16, "r51": -0.16, "r22": 0.56, "r11": 0.28, "r41": 0.0}, "ions_parts_pm_per_V": {"r33": -4.9, "r13": -2.09, "r51": -1.2, "r22": 0.7, "r11": -0.08, "r41": 0.04}, "refractive_indices_for_light_polarised": {"across c": 1.954, "along c": 1.924}}, "ground_state": {"method": "r²SCAN", "program": "dft", "energy_above_hull_meV_per_atom": 81, "magnetic_order": "none"}, "notes_on_the_results": {"notes": ["The electrons' response keeps r²SCAN's own gap, which is about 4.0 eV on its k-mesh, though a mesh can miss the band edges. The cell is clamped, as above its acoustic resonances, so the part that a piezoelectric strain adds is left out.", "The product n³r is largest for about the same light and field as r.", "The ratio of n³r to the clamped permittivity along the field is largest for about the same light and field as r."]}, "run_times": {"this_property": ["r²SCAN DFPT Raman tensors and χ⁽²⁾ with their ground state (10 atoms, 3×3×3 k-mesh, 5×5×5 k-mesh for the density and further k-points of its own for the field's response): 19 s on 16 vCPUs (AMD EPYC).", "r²SCAN DFPT Γ-point phonons, permittivity and Born charges with their ground state (10 atoms, 4×4×4 k-mesh, further k-points of its own for the field's response): 24 s on 16 vCPUs (Intel Xeon).", "Together these used 11 vCPU-minutes."]}}